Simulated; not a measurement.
{"material": "Ta(110) on Ta₂C(0001) (anti-CdI₂ structure)", "family": "metal films on conducting carbides and nitrides", "design": {"metal": "Ta(110)", "substrate": "Ta2C(0001)"}, "interface": "Ta(110) on Ta₂C(0001) (anti-CdI₂ structure)", "metal_structure": "bcc", "model": "A clean film on a clean face, at 0 K. It is strained to a common cell with at least six of its atoms to a layer, and never to a smaller one or a multiple of that, even where the two lattices match, so it usually meets the face at many different sites. The work of adhesion is the work to part them, or twice the metal's surface energy if that is less. The contact angle follows from it by the Young–Dupré equation.", "method": "r²SCAN+rVV10 with PAW at 450 eV, in the DFT code. The learned potential PET-MAD searched for the face's reconstruction and the film's placing, and DFT relaxed the lowest that it found, with the ceramic's lower half held and the film's outer layers rigid. There is no dipole correction. Each material's crystal and surface energy, and an insulator's band edges, were calculated once beforehand, and aren't among this design's timed runs.", "check_against_measurements": {"summary": "The work of adhesion was compared with published wetting, mostly read at second hand (Samsonov 1980, Xiao 1996, Nicholas 1998, Frage 2002, and others). Nearly all is of liquid drops, whose works were divided by 0.78, the median ratio of the liquids' measured tensions to the calculated surface energies. Only six pairs on these crystals were scored, too few for a verdict. Changes between Ag, Cu, Co and Ni on TiN were 0.89 J/m² off, against 1.68 for predicting none. The one change of substrate was 2.7 J/m² off, against a single doubtful angle for Co on ZrN, so the least change is supported only for a change of metal. On TiN and TiC, Ag, Cu, Co and Sn came out 0.5 to 1.2 J/m² too high. Pairs that reacted in the laboratory or were disputed were left out, though some are allowed here, such as Co on TiC. The angle was not scored, and the height is unchecked. Those six are all on the rock salt structure. Two that were found later, Cu on Mo₂C and Ag on Ti₂SnC, were missed by 0.1 and 0.2 J/m². The second was calculated to wet fully, so its value is just twice silver's surface energy. The other structures are unchecked, as are films of Sb, Bi and compounds.", "properties": {"work of adhesion": {"bar": "missed, with an error in a change of 1.30 J/m² where at most 0.45 was allowed, on 4 independent changes where 8 were needed", "least_change_taken_as_resolved": "1.5 J/m²"}}}, "work_of_adhesion_J_per_m2": 5.72, "work_to_part_J_per_m2": 5.8, "work_to_part_before_sides_relax_J_per_m2": 5.95, "work_to_part_by_PET_MAD_J_per_m2": 5.3, "given_back_as_sides_relax_J_per_m2": {"film": 0.08, "ceramic": 0.07}, "contact_angle_degrees": 0, "metal_surface_energy_J_per_m2": 2.86, "ceramic_surface_energy_mean_of_both_faces_J_per_m2": 3.41, "first_layer_above_highest_ceramic_atom_angstrom": 2.43, "first_layer_to_nearest_ceramic_atom": {"Ta–Ta": {"least_angstrom": 2.83, "mean_angstrom": 2.86, "film_atoms": 11, "film_atoms_near_the_least": 11, "near_means_within_angstrom": 0.35}, "Ta–C": {"least_angstrom": 3.75, "mean_angstrom": 3.85, "film_atoms": 11, "film_atoms_near_the_least": 11, "near_means_within_angstrom": 0.35}}, "in_the_top_angstrom_of_a_cell_of_the_bare_face": "1 Ta", "area_angstrom2": 83.4, "film_principal_strains": [0.0037, -0.0166], "angle_as_laid_between_film_shortest_in_plane_bond_and_face_shortest_repeat_degrees": 0.0, "k_mesh": [5, 2, 1], "crystals": ["Ta₂C is indexed in P-3m1, with a = 3.103 Å, c = 4.933 Å, as DFT relaxed it. It started from the Crystallography Open Database's entry 8101059, which PET-MAD relaxed first."], "structure_relaxed_by_PET_MAD": {"cell_angstrom": [[-4.654, 2.687, 0.0], [-7.757, -13.436, 0.0], [0.0, 0.0, 27.945]], "elements": ["Ta", "Ta", "Ta", "Ta", "Ta", "Ta", "Ta", "Ta", "Ta", "Ta", "C", "C", "C", "C", "C", "C", "C", "C", "C", "C", "Ta", "Ta", "Ta", "Ta", "Ta", "Ta", "Ta", "Ta", "Ta", "Ta", "Ta", "Ta", "Ta", "Ta", "Ta", "Ta", "Ta", "Ta", "Ta", "Ta", "C", "C", "C", "C", "C", "C", "C", "C", "C", "C", "Ta", "Ta", "Ta", "Ta", "Ta", "Ta", "Ta", "Ta", "Ta", "Ta", "Ta", "Ta", "Ta", "Ta", "Ta", "Ta", "Ta", "Ta", "Ta", "Ta", "Ta", "Ta", "Ta", "Ta", "Ta", "Ta", "Ta", "Ta", "Ta", "Ta", "Ta", "Ta", "Ta", "Ta", "Ta", "Ta", "Ta", "Ta", "Ta", "Ta", "Ta", "Ta", "Ta", "Ta", "Ta", "Ta", "Ta", "Ta", "Ta", "Ta", "Ta", "Ta", "Ta", "Ta"], "positions_angstrom": [[-7.756, -9.854, 5.5], [-10.858, -9.854, 5.5], [-6.204, -7.166, 5.5], [-9.307, -7.166, 5.5], [-4.653, -4.479, 5.5], [-7.756, -4.479, 5.5], [-3.101, -1.792, 5.5], [-6.204, -1.792, 5.5], [-1.55, 0.895, 5.5], [-4.653, 0.895, 5.5], [-10.859, -8.062, 6.71], [-9.308, -10.749, 6.71], [-9.308, -5.375, 6.71], [-7.756, -8.062, 6.71], [-7.756, -2.688, 6.71], [-6.205, -5.375, 6.71], [-6.205, -0.0, 6.71], [-4.654, -2.688, 6.71], [-4.654, 2.687, 6.71], [-3.102, -0.0, 6.71], [-9.308, -8.957, 7.956], [-7.757, -11.644, 7.956], [-7.757, -6.27, 7.956], [-6.206, -8.957, 7.956], [-6.206, -3.583, 7.956], [-4.654, -6.27, 7.956], [-4.654, -0.896, 7.956], [-3.103, -3.583, 7.956], [-3.103, 1.791, 7.956], [-1.551, -0.896, 7.956], [-7.749, -9.861, 10.396], [-10.88, -9.844, 10.403], [-6.162, -7.191, 10.397], [-9.277, -7.185, 10.397], [-4.632, -4.489, 10.387], [-7.718, -4.501, 10.392], [-3.125, -1.775, 10.39], [-6.206, -1.788, 10.386], [-1.588, 0.916, 10.402], [-4.69, 0.918, 10.396], [-6.21, -10.744, 11.647], [-9.345, -10.729, 11.64], [-4.588, -8.086, 11.663], [-7.718, -8.075, 11.659], [-3.064, -5.385, 11.64], [-6.143, -5.395, 11.654], [-1.574, -2.67, 11.633], [-4.646, -2.684, 11.634], [-0.049, 0.026, 11.638], [-3.146, 0.027, 11.638], [-9.306, -8.937, 12.888], [-7.819, -11.611, 12.898], [-7.652, -6.285, 12.921], [-6.139, -8.958, 12.904], [-6.145, -3.588, 12.91], [-4.558, -6.285, 12.918], [-4.689, -0.882, 12.906], [-3.088, -3.579, 12.906], [-3.192, 1.827, 12.914], [-1.623, -0.871, 12.912], [-15.197, -10.325, 15.371], [-12.41, -10.335, 15.396], [-14.318, -7.619, 15.378], [-16.261, -12.936, 15.333], [-13.38, -12.984, 15.347], [-17.396, -15.542, 15.338], [-14.507, -15.576, 15.332], [-18.429, -18.218, 15.367], [-20.254, -15.523, 15.36], [-19.336, -21.004, 15.346], [-21.223, -18.262, 15.347], [-16.2, -8.918, 17.732], [-13.396, -8.904, 17.732], [-10.602, -8.888, 17.722], [-17.208, -11.596, 17.721], [-14.37, -11.606, 17.724], [-18.251, -14.248, 17.714], [-15.403, -14.266, 17.719], [-19.26, -16.92, 17.721], [-16.437, -16.923, 17.715], [-20.216, -19.624, 17.715], [-17.415, -19.616, 17.717], [-15.334, -10.23, 20.115], [-12.514, -10.23, 20.115], [-14.347, -7.543, 20.115], [-16.322, -12.917, 20.115], [-13.501, -12.917, 20.115], [-17.309, -15.604, 20.115], [-14.488, -15.604, 20.115], [-18.296, -18.292, 20.115], [-20.13, -15.604, 20.115], [-19.283, -20.979, 20.115], [-21.117, -18.292, 20.115], [-16.251, -8.887, 22.445], [-13.43, -8.887, 22.445], [-10.61, -8.887, 22.445], [-17.238, -11.574, 22.445], [-14.418, -11.574, 22.445], [-18.226, -14.261, 22.445], [-15.405, -14.261, 22.445], [-19.213, -16.948, 22.445], [-16.392, -16.948, 22.445], [-20.2, -19.635, 22.445], [-17.379, -19.635, 22.445]]}, "structure_relaxed_by_DFT": {"cell_angstrom": [[-4.654, 2.687, 0.0], [-7.757, -13.436, 0.0], [0.0, 0.0, 27.945]], "elements": ["Ta", "Ta", "Ta", "Ta", "Ta", "Ta", "Ta", "Ta", "Ta", "Ta", "C", "C", "C", "C", "C", "C", "C", "C", "C", "C", "Ta", "Ta", "Ta", "Ta", "Ta", "Ta", "Ta", "Ta", "Ta", "Ta", "Ta", "Ta", "Ta", "Ta", "Ta", "Ta", "Ta", "Ta", "Ta", "Ta", "C", "C", "C", "C", "C", "C", "C", "C", "C", "C", "Ta", "Ta", "Ta", "Ta", "Ta", "Ta", "Ta", "Ta", "Ta", "Ta", "Ta", "Ta", "Ta", "Ta", "Ta", "Ta", "Ta", "Ta", "Ta", "Ta", "Ta", "Ta", "Ta", "Ta", "Ta", "Ta", "Ta", "Ta", "Ta", "Ta", "Ta", "Ta", "Ta", "Ta", "Ta", "Ta", "Ta", "Ta", "Ta", "Ta", "Ta", "Ta", "Ta", "Ta", "Ta", "Ta", "Ta", "Ta", "Ta", "Ta", "Ta", "Ta", "Ta", "Ta"], "positions_angstrom": [[-7.756, -9.854, 5.5], [-10.858, -9.854, 5.5], [-6.204, -7.166, 5.5], [-9.307, -7.166, 5.5], [-4.653, -4.479, 5.5], [-7.756, -4.479, 5.5], [-3.101, -1.792, 5.5], [-6.204, -1.792, 5.5], [-1.55, 0.895, 5.5], [-4.653, 0.895, 5.5], [-10.859, -8.062, 6.71], [-9.308, -10.749, 6.71], [-9.308, -5.375, 6.71], [-7.756, -8.062, 6.71], [-7.756, -2.688, 6.71], [-6.205, -5.375, 6.71], [-6.205, -0.0, 6.71], [-4.654, -2.688, 6.71], [-4.654, 2.687, 6.71], [-3.102, -0.0, 6.71], [-9.308, -8.957, 7.956], [-7.757, -11.644, 7.956], [-7.757, -6.27, 7.956], [-6.206, -8.957, 7.956], [-6.206, -3.583, 7.956], [-4.654, -6.27, 7.956], [-4.654, -0.896, 7.956], [-3.103, -3.583, 7.956], [-3.103, 1.791, 7.956], [-1.551, -0.896, 7.956], [-7.766, -9.867, 10.42], [-10.889, -9.858, 10.426], [-6.183, -7.185, 10.41], [-9.298, -7.184, 10.413], [-4.643, -4.489, 10.403], [-7.735, -4.495, 10.406], [-3.127, -1.789, 10.412], [-6.212, -1.795, 10.405], [-1.591, 0.898, 10.428], [-4.691, 0.9, 10.422], [-6.225, -10.745, 11.648], [-9.354, -10.737, 11.648], [-4.616, -8.081, 11.652], [-7.742, -8.071, 11.648], [-3.08, -5.389, 11.64], [-6.166, -5.394, 11.648], [-1.579, -2.685, 11.635], [-4.656, -2.694, 11.635], [-0.053, 0.014, 11.649], [-3.148, 0.009, 11.642], [-9.319, -8.928, 12.902], [-7.817, -11.614, 12.914], [-7.684, -6.276, 12.919], [-6.169, -8.946, 12.908], [-6.163, -3.596, 12.914], [-4.582, -6.284, 12.921], [-4.696, -0.9, 12.911], [-3.102, -3.592, 12.909], [-3.188, 1.808, 12.915], [-1.627, -0.893, 12.915], [-15.208, -10.327, 15.374], [-12.448, -10.324, 15.391], [-14.374, -7.596, 15.355], [-16.267, -12.94, 15.338], [-13.387, -12.988, 15.348], [-17.388, -15.533, 15.353], [-14.507, -15.575, 15.342], [-18.398, -18.203, 15.343], [-20.236, -15.51, 15.359], [-19.364, -20.979, 15.328], [-21.208, -18.239, 15.325], [-16.186, -8.888, 17.709], [-13.377, -8.883, 17.722], [-10.592, -8.873, 17.716], [-17.212, -11.584, 17.692], [-14.369, -11.582, 17.696], [-18.248, -14.25, 17.695], [-15.402, -14.263, 17.693], [-19.267, -16.927, 17.7], [-16.437, -16.928, 17.698], [-20.221, -19.617, 17.705], [-17.424, -19.614, 17.703], [-15.331, -10.22, 20.032], [-12.51, -10.22, 20.032], [-14.344, -7.533, 20.032], [-16.318, -12.907, 20.032], [-13.497, -12.907, 20.032], [-17.305, -15.594, 20.032], [-14.484, -15.594, 20.032], [-18.292, -18.281, 20.032], [-20.126, -15.594, 20.032], [-19.28, -20.968, 20.032], [-21.113, -18.281, 20.032], [-16.247, -8.876, 22.362], [-13.427, -8.876, 22.362], [-10.606, -8.876, 22.362], [-17.235, -11.563, 22.362], [-14.414, -11.563, 22.362], [-18.222, -14.25, 22.362], [-15.401, -14.25, 22.362], [-19.209, -16.938, 22.362], [-16.388, -16.938, 22.362], [-20.196, -19.625, 22.362], [-17.376, -19.625, 22.362]]}, "work_of_adhesion_is_capped": "The calculated work to part is larger than the metal's own work of cohesion, so the work of adhesion is the latter. The work to part is the interface's, and a margin of under about 0.1 J/m² doesn't settle which would break first.", "run_times": ["search of a film's placings with PET-MAD (104 atoms): 43 s on 16 vCPUs (AMD EPYC).", "r²SCAN+rVV10 relaxation of a slab, 5 runs (44 to 104 atoms): 70 to 407 s each on 16 vCPUs (AMD EPYC, Intel Xeon)."]}